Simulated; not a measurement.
{"formula": "CuZn2SbSe4", "space_group": "I-42m", "property": "spin–orbit splittings at the band edges", "method": {"name": "r²SCAN with spin–orbit coupling", "program": "dft", "known_error": "In our tests on 11 semiconductors with no atom heavier than tellurium, r²SCAN's split-off energies were typically 5% under the measured ones (in Carrier and Wei, arXiv:cond-mat/0403409), while its gaps are usually too narrow, and its spin splittings have had only one test against measurement (Sakano et al., arXiv:1205.3005)."}, "notes": ["The bands, and so the gap, were made self-consistent with spin–orbit coupling, with no atom moved.", "Coordinates of k are in the reciprocal axes of the conventional cell.", "The remaining notes are on the crystal's structure and ground state.", "r²SCAN+rVV10 puts Cu's and Ag's filled d levels too high, so such a compound's gap is typically 0.6 to 1.1 eV too narrow, and can close."], "caution": "Some of these results are doubtful; see the notes after them.", "structure": {"cell": {"a": 5.808, "c": 11.644}, "sites": [["Cu", "2a", 0, 0, 0], ["Zn", "4d", 0, 0.5, 0.25], ["Sb", "2b", 0, 0, 0.5], ["Se", "8i", 0.2212, 0.2212, 0.1343]], "relaxed_in": "r²SCAN+rVV10", "starting_structure": "a calculated one from the Alexandria database"}, "values": {"r²SCAN_gap_without_the_coupling_eV": 0.63, "r²SCAN_gap_with_the_coupling_eV": 0.51, "valence_top_at": "near k = (0.33, 0, 0)", "conduction_bottom_at": "near k = (0.03, 0.03, 0.97)", "valence_spin_splitting_meV": 9, "conduction_spin_splitting_meV": 85, "conduction_spin_splitting_coefficient_α_eV_Å": 0.98}, "ground_state": {"method": "r²SCAN+rVV10", "program": "dft", "energy_above_hull_meV_per_atom": 135, "magnetic_order": "none"}, "notes_on_the_results": {"notes": ["r²SCAN's gap with the coupling, 0.51 eV, is well under HSE06's with spin–orbit coupling, 0.85, which can make the spin splittings many times too large.", "Without the coupling, neither edge is a threefold level that lies clear of the other bands, so no split-off energy is given.", "Spins at the valence edge: the band's two branches lie 9.0 meV apart. The edge is a valley away from the k-points at which time reversal makes them meet, so it has no linear coefficient. Of such points the band comes nearest to the edge at the zone-boundary point k = (0.5, 0, 0.5), 138 meV lower, near which its branches part by 2αk, with α of 0.20 eV Å along [0 1 0], 0.10 roughly along [1 0 0], and next to nothing at right angles to both.", "Spins at the conduction edge: the band's two branches lie 85 meV apart. The edge lies 0.046 Å⁻¹ from the zone-boundary point k = (0, 0, 1), where time reversal makes them meet, and 21 meV lower than the band there. Near that point they part by 2αk, with a linear coefficient α of 0.98 eV Å across [0 0 1] and next to nothing along it. The spins turn the opposite way to k as k goes round the point, in Dresselhaus's pattern. Their component along any one axis makes up at most 50% of their squared length, with each direction of k weighted by its splitting squared. Rashba's pattern makes up 0% of the spins' squared length, with the same weights."]}, "run_times": {"this_property": ["r²SCAN single point, 2 runs (8 atoms): 7 s (75 k-points) and 11 s (200 k-points) on 4 vCPUs (AMD EPYC).", "r²SCAN single point with band energies, 3 runs (8 atoms, 147 k-points): from 12 s (bands at 14 k-points) to 19 s (bands at 70 k-points) on 4 vCPUs (AMD EPYC), summing to 44 s.", "r²SCAN+SOC single point with band energies (8 atoms, 75 k-points, with a search for the band edges over many further k-points): 24 s on 16 vCPUs (AMD EPYC).", "Together these used 11 vCPU-minutes."]}}